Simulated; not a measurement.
{"formula": "Pt6AuIn", "space_group": "P4/mmm", "property": "band gap", "method": {"name": "HSE06, without phonons or spin–orbit coupling", "program": "dft", "known_error": "In our tests HSE06 closed several narrow gaps, of up to 0.3 eV, and an optical one of 0.75 eV. A zero can also be false where the real crystal has a lower symmetry."}, "values": {"band_gap_eV": 0.0, "band_gap_with_spin_orbit_eV": null}, "structure": {"cell": {"a": 3.99, "c": 8.032}, "sites": [["Pt", "1a", 0, 0, 0], ["Pt", "1b", 0, 0, 0.5], ["Pt", "4i", 0, 0.5, 0.2507], ["Au", "1c", 0.5, 0.5, 0], ["In", "1d", 0.5, 0.5, 0.5]], "relaxed_in": "r²SCAN", "starting_structure": "a calculated one from the Alexandria database"}, "ground_state": {"method": "r²SCAN", "program": "dft", "energy_above_hull_meV_per_atom": 36, "band_gap_eV": 0.0, "band_gap_with_spin_orbit_eV": 0.0, "magnetic_order": "none"}, "notes_on_the_results": {"notes": ["HSE06 with spin–orbit coupling wasn't run, since so plain a metal would have no gap with it either."]}, "run_times": {"this_property": ["HSE06 single point with band energies (8 atoms, 128 k-points, bands at 6 k-points): 21 s on 16 vCPUs (AMD EPYC)."]}}